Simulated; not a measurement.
{"formula": "Ca3Sn2", "space_group": "P4_32_12", "property": "spin–orbit splittings at the band edges", "method": {"name": "r²SCAN with spin–orbit coupling", "program": "dft", "known_error": "In our tests on 11 semiconductors with no atom heavier than tellurium, r²SCAN's split-off energies were typically 5% under the measured ones (in Carrier and Wei, arXiv:cond-mat/0403409), while its gaps are usually too narrow, and its spin splittings have had only one test against measurement (Sakano et al., arXiv:1205.3005)."}, "notes": ["The bands, and so the gap, were made self-consistent with spin–orbit coupling, with no atom moved.", "Coordinates of k are in the reciprocal axes of the conventional cell."], "caution": "The crystal's structure or ground state is in some doubt; see the notes after the results.", "structure": {"cell": {"a": 6.118, "c": 16.172}, "sites": [["Ca", "4a", 0.1708, 0.1708, 0], ["Ca", "8b", 0.0957, 0.3489, 0.3875], ["Sn", "8b", 0.0978, 0.1861, 0.8009]], "relaxed_in": "r²SCAN", "starting_structure": "a guess, made by putting other elements into another crystal's structure, and relaxing or resizing it with learned potentials"}, "values": {"r²SCAN_gap_without_the_coupling_eV": 0.44, "r²SCAN_gap_with_the_coupling_eV": 0.41, "valence_top_at": "near k = (0.42, 0.42, 0.37)", "conduction_bottom_at": "near k = (0.19, 0, 0)", "valence_spin_splitting_meV": 23, "conduction_spin_splitting_meV": 2}, "ground_state": {"method": "r²SCAN", "program": "dft", "energy_above_hull_meV_per_atom": 30, "magnetic_order": "none"}, "notes_on_the_results": {"notes": ["Without the coupling, neither edge is a threefold level that lies clear of the other bands, so no split-off energy is given.", "Spins at the valence edge: the band's two branches lie 23 meV apart. The edge lies 0.130 Å⁻¹ from A, where time reversal makes them meet, and 49 meV higher than the band there. That is more than the splitting, so the edge has been moved by something else, and no linear coefficient describes it.", "Spins at the conduction edge: the band's two branches lie 1.9 meV apart. The edge lies 0.193 Å⁻¹ from Γ, where time reversal makes them meet, and 304 meV lower than the band there. That is more than the splitting, so the edge has been moved by something else, and no linear coefficient describes it. Close to Γ the band's branches part by 2αk, with α of 0.21 eV Å along [0 0 1] and 0.09 across it, which doesn't count as the edge's.", "The remaining notes are on the crystal's structure and ground state.", "In r²SCAN, a gap as narrow as this crystal's is often half the real one, or less."]}, "run_times": {"this_property": ["r²SCAN+SOC single point with band energies (20 atoms, 32 k-points, with a search for the band edges over many further k-points): 2.0 min on 16 vCPUs (Intel Xeon)."]}}